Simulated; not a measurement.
{"formula": "Fe14CoAl", "space_group": "Cmmm", "property": "relaxed structure and formation energy", "method": {"name": "r²SCAN", "program": "dft", "known_error": "On magnetic metals in our tests, it missed measured formation enthalpies by 0.08 eV per atom and volumes by 2% on average. Its competing phases and elements may have used one too. Put on one zero, their energies agreed within 0.13 meV per atom in nine of ten, but about one magnetic run in fifty ended in another state."}, "notes": ["A learned potential took the relaxation's first steps, and DFT finished it. No distortion of lower symmetry was looked for, except any that an order of spins or orbitals brings, so the crystal may be unstable against one.", "The hull is built from a list of measured and predicted phases of these elements, in the same method. Most of those were relaxed by a learned potential and then loosely by DFT, which in a few left the potential's cell as it was.", "In our tests the cohesive energies of 22 transition metals missed by 0.4 eV per atom on average, and a compound carries its elements' errors in proportion.", "The states at the Fermi level are averaged over about 0.1 eV.", "A label such as Fe1 counts that element's sites, in the structure's order.", "The formation energy is relative to ferromagnetic bcc Fe, ferromagnetic fcc Co (lower in r²SCAN than its usual form) and fcc Al.", "Our list of phases has no other structure of this formula, so none was compared.", "r²SCAN puts the magnetic metals Cr, Fe and Co too low in energy beside many of their compounds, so one that has been made can seem unstable, most of all where that element is among its competing phases. In our tests, the formation energies of CoSb, Co₂P, Zr₂Co, HfCo₂, FeGe, FeSi and Cr₃Si lay about 0.1 to 0.2 eV per atom above measured ones, but those of Pt's alloys with Cr or Fe (CrPt₃, FePt, FePt₃ and Fe₃Pt) lay about as far below.", "r²SCAN can give a metal moments that are too large, or that the real one lacks, and can choose the wrong order."], "structure": {"cell": {"a": 5.775, "b": 8.08, "c": 8.069}, "sites": [["Fe", "2a", 0, 0, 0], ["Fe", "2b", 0.5, 0, 0], ["Fe", "4e", 0.25, 0.25, 0], ["Fe", "4f", 0.25, 0.25, 0.5], ["Fe", "8n", 0, 0.2452, 0.2513], ["Fe", "8o", 0.2583, 0, 0.2485], ["Co", "2c", 0.5, 0, 0.5], ["Al", "2d", 0, 0, 0.5]], "relaxed_in": "r²SCAN", "before_relaxation": {"source": "a calculated one from the Alexandria database", "space_group": "Cmmm", "cell": {"a": 5.721, "b": 8.059, "c": 8.063}, "sites": [["Fe", "2a", 0, 0, 0], ["Fe", "2b", 0.5, 0, 0], ["Fe", "4e", 0.25, 0.25, 0], ["Fe", "4f", 0.25, 0.25, 0.5], ["Fe", "8n", 0, 0.2465, 0.2517], ["Fe", "8o", 0.2549, 0, 0.247], ["Co", "2c", 0.5, 0, 0.5], ["Al", "2d", 0, 0, 0.5]]}}, "values": {"formation_energy_eV_per_atom": -0.075, "energy_above_hull_meV_per_atom": 11, "cohesive_energy_eV_per_atom": 4.68, "band_gap_eV": 0.0, "states_at_fermi_level_per_eV_per_atom": 0.48, "unenhanced_sommerfeld_coefficient_mJ_per_K2_per_mol_of_atoms": 1.13, "density_g_per_cm3": 7.65, "volume_Å3_per_atom": 11.77, "magnetic_order": "ferromagnetic", "kind_of_order_is_decided_in_this_method": true, "net_moment_μB_per_formula_unit": 38.27, "dimensions_of_bonding": 3, "is_polar": false, "nearest_neighbours_Å": {"Fe–Fe": 2.44, "Fe–Co": 2.46, "Fe–Al": 2.48}, "neighbours": {"Fe1, Fe2 and Fe3": "14 Fe (8 at 2.44 to 2.50 and 6 at 2.84 to 2.89 Å)", "Fe4": "10 Fe (4 at 2.47, 4 at 2.86 and 2 at 2.89 Å), 2 Al at 2.48 Å and 2 Co at 2.48 Å", "Fe5": "12 Fe (8 at 2.47 to 2.49 and 4 at 2.84 to 2.89 Å), 1 Al at 2.82 Å and 1 Co at 2.88 Å", "Fe6": "11 Fe at 2.44 to 2.86 Å, 1 Co at 2.46 Å and 1 Al at 2.52 Å", "Co": "12 Fe (4 at 2.46, 4 at 2.48 and 4 at 2.88 Å) and 2 Al at 2.89 Å", "Al": "12 Fe (4 at 2.48, 4 at 2.52 and 4 at 2.82 Å) and 2 Co at 2.89 Å"}, "lowest_mixture_of_other_formulas": [{"formula": "Fe5Al", "space_group": "C2/m", "share_of_atoms": 0.375, "formation_energy_eV_per_atom": -0.138, "structure_is_by_analogy": true}, {"formula": "Fe4Co", "space_group": "I4/mmm", "share_of_atoms": 0.312, "formation_energy_eV_per_atom": -0.109, "structure_is_from": "Alexandria"}, {"formula": "Fe", "share_of_atoms": 0.312}], "energy_above_that_mixture_meV_per_atom": 11}, "notes_on_the_results": {"notes": ["The relaxed crystal is itself among the listed phases, one from Alexandria."]}, "run_times": {"relaxation_and_ground_state": ["The learned potential PET-OMat, first guess at the structure, which DFT may not use (16 atoms): 7 s on 4 vCPUs (Intel Xeon).", "r²SCAN single point, 2 runs (16 atoms): 24 s (256 k-points, light settings) and 28 s (48 k-points, spin-polarised) on 4 vCPUs (AMD EPYC).", "r²SCAN single point, 33 runs (spin-polarised): from 13 s (16 atoms, 256 k-points, light settings) to 70 s (16 atoms, 1,152 k-points) on 16 vCPUs (AMD EPYC), summing to 12 min.", "r²SCAN relaxation, 5 runs (16 atoms, spin-polarised): from 29 s (240 k-points, 6 steps) to 80 s (1,152 k-points, 4 steps) on 16 vCPUs (AMD EPYC), summing to 3.8 min.", "r²SCAN single point, 12 runs (16 atoms, 256 k-points, spin-polarised, light settings): 52 s to 7.4 min each on 16 vCPUs, summing to 49 min.", "r²SCAN single point with band energies (16 atoms, 1,152 k-points, bands at 193 k-points, spin-polarised): 80 s on 16 vCPUs (AMD EPYC).", "Together these used 18 vCPU-hours."]}}